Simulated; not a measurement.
{"formula": "HgZn3Se4", "space_group": "Pmn2_1", "property": "vacancy", "of": {"defect": "Zn vacancy", "site": ["Zn", "2a", 0, 0.8261, 0.4948], "charge": 0}, "method": {"name": "r²SCAN+rVV10 supercell, relaxed in a fixed cell", "program": "dft", "known_error": "In 25 pure metals the vacancy's energy was 0.3 eV from the measured one on average and up to 1.1 eV off, and five vacancies other than O's in compounds with a gap were 0.2 to 1.1 eV too low; no alloy or metallic compound was checked, and of magnetic compounds only two oxides, whose O vacancies were 0.3 and 0.9 eV too high."}, "notes": ["It is in a supercell of 64 atoms that repeats every 12.7 Å.", "In the compound the chemical potential of Zn is at most its element's, and wherever it is lower, the vacancy costs less by as much.", "This functional tends to spread holes that may really be localised, with a distortion and a deep level, and no starting structure was made to localise a single one.", "Only the neutral defect was calculated, though in a crystal with a gap a charged one may cost less.", "An element's sites are numbered in the order in which the structure lists them.", "The values leave out spin–orbit coupling.", "The remaining notes are on the crystal's structure and ground state.", "Without spin–orbit coupling, a narrow gap in r²SCAN+rVV10 of a compound of Sb, Te, Hg or Tl can be too wide as well as too narrow."], "values": {"formation_energy_with_its_atom_put_in_its_element_eV": 3.29, "the_same_with_no_atom_moved_eV": 3.7, "element_as": "hcp Zn (space group P6_3/mmc)", "change_of_net_moment_muB": null}, "structure": {"cell": {"a": 8.127, "b": 7.031, "c": 6.69}, "sites": [["Hg", "2a", 0, 0.1651, 0], ["Zn", "2a", 0, 0.8261, 0.4948], ["Zn", "4b", 0.2495, 0.3357, 0.4927], ["Se", "2a", 0, 0.161, 0.3953], ["Se", "2a", 0, 0.8109, 0.86], ["Se", "4b", 0.2364, 0.6579, 0.3583]], "relaxed_in": "r²SCAN+rVV10", "starting_structure": "a calculated one from the Alexandria database"}, "ground_state": {"method": "r²SCAN+rVV10", "program": "dft", "energy_above_hull_meV_per_atom": 15, "magnetic_order": "none"}, "notes_on_the_results": {"notes": ["Of the sites that DFT relaxed, the cheapest is Zn1.", "Relaxing moves the nearest atoms: 4 Se by 0.17 Å inwards on average. The only distance that shortens by 0.4 Å or more, to under 3.6 Å, is Se–Se, from 3.84 to 3.43 Å.", "It has a moment of 0.51 μB. This cell's electrons don't divide between the spins in whole numbers, as a lone defect's would, so its moment is unsure. The crystal's gap in r²SCAN+rVV10 is 1.12 eV, and the vacancy leaves 2.0 holes in the valence band or near it. Electrons or holes crowd the band of so small a cell, and an estimate of that, 0.14 eV, has been taken off the energy. Even so, the vacancy's energy can lie 0.5 eV from a lone one's.", "A learned potential (PET-OMat) gave DFT its first guesses, and found no other low minimum by pushing the atoms around this vacancy. Eight further starting structures for DFT had a new bond between two of the vacancy's anions. Those gave no clearly lower form. Also relaxed: Zn1 from a starting structure with bonded anions, at the same energy, but 0.14 eV lower without our estimates for crowded bands (its largest move is Se's 0.71 Å and its shortest new contact is Se–Se at 2.43 Å); Zn2 from its first guess, 0.04 eV higher (its largest move is Hg's 0.20 Å); Zn2 from a starting structure with bonded anions, 0.28 eV higher (its largest move is Se's 0.92 Å and its shortest new contact is Se–Se at 2.43 Å); Zn2 from a starting structure with bonded anions, 0.37 eV higher; Zn1 from a starting structure with bonded anions, 0.46 eV higher; Zn1 from a starting structure with bonded anions, 0.59 eV higher; Zn1 from a starting structure with bonded anions, 0.76 eV higher; Zn2 from a starting structure with bonded anions, 0.82 eV higher. A hybrid might put the form with bonded anions lowest, since a functional without exact exchange favours holes that are spread out. HSE with 34.5% exact exchange and spin–orbit coupling puts the Te–Te pair of CdTe's Cd vacancy 0.52 eV under the tetrahedral form (Kavanagh et al., arXiv:2103.00984)."]}, "run_times": {"this_property": ["The learned potential PET-OMat, relaxations of a supercell with a vacancy (63 atoms, 2 defect positions): 50 s on 16 vCPUs (AMD EPYC).", "r²SCAN+rVV10 relaxation in a fixed cell, 12 runs (4 k-points): from 32 s (63 atoms, 4 steps) to 71 s (63 atoms, 13 steps) on 16 vCPUs (AMD EPYC), summing to 9.8 min.", "r²SCAN+rVV10 single point, 25 runs (63 atoms): from 20 s (4 k-points) to 80 s (16 k-points, spin-polarised) on 16 vCPUs, summing to 18 min.", "r²SCAN+rVV10 single point, 2 runs (16 atoms): 13 s (16 k-points) and 28 s (64 k-points) on 4 vCPUs (AMD EPYC).", "Together these used 7.7 vCPU-hours.", "Its runs, timed or not, include those on the perfect crystal, but not any shared ones behind its element's energy."]}}